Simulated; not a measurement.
{"material": "amorphous SiO₂/largely crystalline HfO₂ with an oxide layer of 75% Ra and 25% Y", "family": "dipole layers between amorphous silica and largely crystalline hafnia", "design": {"dopant": "Ra", "codopant": "Y", "share": 25}, "added_cations_1e14_per_cm2": {"Ra": 5.44, "Y": 1.81}, "method": "Learned potentials made this structure. NEP89 quenched the two films, and PET-MAD relaxed them, and then, with every mass set to 25 u, melted the middle of the stack at 5000 K, held it at 3200 K for 4.5 ps, cooled it to 1400 K in 9 ps and then to 100 K, and relaxed it. r²SCAN at 500 eV (PAW, Γ point, dipole correction) then relaxed it for up to 12 steps, towards 0.12 eV/Å. Atoms tagged 0 stayed where the potentials put them, and those tagged 2 moved as one body. The undoped stacks' and crystalline oxides' values were calculated beforehand in the DFT code, with the same PAW files. A threshold shift is the vacuum step of a blank, which is the same stack with a layer of HfO₂, less this stack's.", "check_against_measurements": "This method missed its check: for six elements, differences between mean shifts were 0.32 V off, where 0.25 was allowed and predicting no change gives 0.44. That supports a large change's direction, and not its size. The other quantities are unchecked. No measured shift was compared for Ra. Measured with Y alone, in other stacks: −0.14 V for 0.1 nm of its oxide, and −0.22 V for 0.7 nm (Zheng et al., IEEE Transactions on Electron Devices, 2022).", "limits": "There is no silicon channel, gate metal or fixed charge, and the layer was put at the interface by hand. The potentials have no explicit long-range electrostatics. PET-MAD's energies favour large dipoles more than r²SCAN's do, so it probably exaggerates differences between layers. The slab's free faces can set its gap. The melt's height is fixed by an assumed volume for each oxide, which the added thickness mostly repeats.", "note": "This is one small glass. Its step scatters from glass to glass by 0.6 to 1.2 V, depending on the layer, so only the mean of many is a prediction. A state's shares are as the DFT code divides it among the atoms, and another division would give other shares.", "zero_of_the_shifts": "The blank only adds HfO₂ to HfO₂, which should shift nothing, yet its vacuum step lies 0.26 ± 0.05 V from that of the stack with no layer, for an unknown cause. So the zero of these shifts is unsure by about that much, and those from the blank were mostly more negative than the measured ones.", "threshold_shift_of_all_cells_V": {"mean": -0.952, "standard_error": 0.089, "cells": 128, "mean_from_the_stack_with_no_layer": -0.687}, "r2SCAN": {"vacuum_step_hafnia_less_silica_eV": -1.585, "slab_gap_eV": 3.885, "highest_filled_state_shares": {"Si": 0.0, "O": 0.93, "Hf": 0.02, "Ra": 0.04, "Y": 0.01}, "lowest_empty_state_shares": {"Si": 0.0, "O": 0.42, "Hf": 0.55, "Ra": 0.03, "Y": 0.0}, "threshold_shift_V": -0.02, "largest_force_left_eV_per_angstrom": 0.066, "dopants": {"Ra": {"effective_coordination_number": 5.34, "oxygen_bond_angstrom": 2.726, "share_of_its_oxygens_on_Si": 0.54, "share_of_its_oxygens_on_Hf": 0.54}, "Y": {"effective_coordination_number": 4.35, "oxygen_bond_angstrom": 2.221, "share_of_its_oxygens_on_Si": 0.78, "share_of_its_oxygens_on_Hf": 0.22}}, "Si_O_Si_bridges": 43, "oxygens_on_one_Si": 11, "O_O_bonds": 0}, "structure_from_the_learned_potentials": {"cell_angstrom": [10.5, 10.5, 30.0], "elements": "Si Si O O Si O O Si O Si Si Si O O O O Si Si O O O O Si O O O O O Si O Si O O O O O Si O Si O Si O O O O O O O O O Si O Si Si Si Si O Si O O O O O Si Si O O O O O O Si O Hf O Hf O O O O O O O O O Hf O Hf Hf O O O O O O Hf Hf O Hf Hf O O O O O O Hf Hf O Hf Hf Hf O O Hf O Hf O O Hf O Hf O O Hf Hf O Hf O O O O O O Hf O O O O Hf O Hf O O Ra Y O Ra O O Ra O Ra Y O O O O Ra Ra O", "tags": "01100001000110100010110101011010010101101011100000010111000111101101010122212111112121121221121211112112222111212221222222221211222111221122111111111111111111111", "positions_angstrom": [[4.136, 7.156, 6.334], [8.015, 9.428, 14.339], [8.444, 9.394, 10.607], [8.192, 3.64, 8.652], [0.783, 10.255, 5.986], [3.46, 0.611, 9.018], [5.888, 6.121, 8.552], [4.351, 5.37, 12.4], [10.328, 5.417, 7.931], [1.398, 2.364, 6.479], [1.23, 7.497, 5.905], [6.945, 6.873, 12.771], [9.129, 8.874, 15.428], [1.045, 3.868, 6.055], [6.156, 2.777, 9.86], [9.166, 0.664, 8.851], [3.33, 0.616, 7.41], [4.938, 7.411, 8.949], [7.637, 5.566, 13.453], [4.761, 0.127, 6.871], [6.198, 10.097, 11.915], [8.242, 2.914, 13.656], [5.347, 4.935, 7.53], [4.975, 4.682, 11.061], [4.253, 4.158, 8.44], [7.267, 8.104, 13.764], [7.31, 9.97, 7.087], [7.835, 4.072, 11.346], [8.826, 7.829, 10.836], [4.71, 5.647, 6.215], [7.915, 2.96, 10.143], [0.608, 2.029, 7.86], [0.932, 1.259, 5.35], [1.164, 1.156, 10.295], [3.703, 7.352, 7.893], [4.122, 7.446, 10.361], [5.804, 9.42, 7.155], [9.763, 7.568, 12.071], [8.482, 4.313, 12.842], [8.168, 1.87, 6.705], [10.438, 1.631, 9.27], [9.794, 10.191, 6.582], [0.403, 7.77, 17.185], [8.612, 10.347, 13.06], [2.247, 8.283, 11.87], [0.265, 6.257, 5.462], [1.03, 7.616, 7.534], [5.348, 8.243, 6.087], [2.071, 10.156, 7.004], [5.714, 8.797, 8.659], [7.937, 3.423, 7.079], [9.738, 2.717, 10.258], [8.584, 0.428, 7.329], [2.839, 1.196, 10.391], [4.729, 3.567, 9.883], [2.56, 7.082, 10.882], [6.418, 3.913, 6.902], [10.377, 4.962, 6.368], [2.784, 7.264, 5.477], [5.291, 6.707, 12.773], [1.436, 6.603, 9.843], [3.442, 2.731, 10.438], [10.089, 4.394, 12.797], [0.256, 6.779, 8.699], [7.726, 10.41, 11.607], [7.368, 7.115, 11.227], [2.973, 2.084, 6.781], [9.435, 7.372, 9.393], [0.846, 8.879, 5.135], [2.853, 5.838, 11.937], [8.918, 4.305, 6.124], [0.036, 9.067, 16.296], [3.409, 0.356, 24.801], [10.029, 7.353, 23.338], [5.895, 2.104, 23.038], [1.382, 0.994, 15.5], [5.892, 5.603, 23.045], [0.41, 2.527, 16.208], [9.782, 3.836, 21.218], [4.533, 5.339, 18.99], [7.908, 1.473, 11.137], [4.14, 9.174, 19.041], [0.643, 9.102, 23.045], [4.436, 7.364, 21.233], [0.641, 5.604, 23.051], [0.362, 7.592, 19.244], [1.308, 9.352, 19.972], [2.116, 2.104, 24.43], [5.309, 0.392, 19.341], [8.657, 3.852, 24.806], [8.618, 2.109, 22.842], [5.576, 2.128, 15.196], [9.449, 0.392, 21.072], [3.371, 2.111, 22.846], [6.662, 9.685, 20.132], [10.028, 3.854, 23.335], [3.074, 2.314, 20.76], [0.077, 10.467, 17.179], [8.752, 5.633, 20.733], [8.474, 2.325, 20.704], [5.893, 9.103, 23.042], [9.426, 2.041, 18.968], [6.343, 3.857, 17.448], [3.369, 9.102, 22.849], [3.407, 3.853, 24.804], [8.615, 5.603, 22.849], [2.115, 5.602, 24.434], [3.161, 8.883, 20.677], [5.821, 10.442, 17.481], [8.28, 8.899, 20.804], [2.114, 9.102, 24.433], [0.06, 0.335, 19.261], [8.657, 0.356, 24.796], [8.656, 7.353, 24.808], [7.364, 9.102, 24.43], [1.57, 1.537, 19.715], [10.032, 0.354, 23.329], [6.216, 3.852, 24.855], [3.366, 5.603, 22.848], [7.366, 2.104, 24.426], [3.406, 7.353, 24.803], [4.781, 0.354, 23.331], [6.218, 0.355, 24.856], [0.966, 3.852, 24.862], [3.491, 5.586, 20.692], [7.364, 5.602, 24.433], [3.212, 1.241, 16.177], [5.771, 3.692, 19.289], [0.968, 0.354, 24.856], [0.966, 7.356, 24.865], [6.216, 7.354, 24.858], [1.13, 9.423, 15.167], [7.434, 4.188, 20.304], [4.082, 0.347, 21.096], [4.778, 3.853, 23.33], [8.618, 9.1, 22.847], [2.153, 4.08, 20.573], [9.909, 7.405, 21.2], [0.644, 2.105, 23.042], [4.778, 7.351, 23.332], [9.817, 5.869, 19.052], [5.0, 0.317, 15.714], [2.162, 6.956, 19.946], [4.644, 3.82, 21.21], [0.824, 3.853, 18.347], [4.259, 9.145, 12.4], [4.24, 2.248, 19.078], [8.111, 2.194, 16.31], [3.427, 0.495, 11.68], [7.428, 7.113, 20.367], [4.067, 3.831, 16.127], [7.015, 10.368, 15.129], [0.774, 6.817, 13.739], [10.127, 2.116, 12.499], [9.348, 9.042, 19.112], [1.208, 1.519, 13.651], [4.277, 4.401, 13.64], [6.708, 1.835, 19.837], [6.137, 7.641, 18.137], [5.599, 2.184, 12.676], [4.324, 9.509, 14.458]]}, "structure_after_r2SCAN": {"cell_angstrom": [10.5, 10.5, 30.0], "elements": "Si Si O O Si O O Si O Si Si Si O O O O Si Si O O O O Si O O O O O Si O Si O O O O O Si O Si O Si O O O O O O O O O Si O Si Si Si Si O Si O O O O O Si Si O O O O O O Si O Hf O Hf O O O O O O O O O Hf O Hf Hf O O O O O O Hf Hf O Hf Hf O O O O O O Hf Hf O Hf Hf Hf O O Hf O Hf O O Hf O Hf O O Hf Hf O Hf O O O O O O Hf O O O O Hf O Hf O O Ra Y O Ra O O Ra O Ra Y O O O O Ra Ra O", "tags": "01100001000110100010110101011010010101101011100000010111000111101101010122212111112121121221121211112112222111212221222222221211222111221122111111111111111111111", "positions_angstrom": [[4.136, 7.156, 6.334], [7.692, 9.444, 14.378], [8.431, 9.425, 10.675], [8.192, 3.64, 8.652], [0.783, 10.255, 5.986], [3.46, 0.611, 9.018], [5.888, 6.121, 8.552], [4.246, 5.348, 12.394], [10.328, 5.417, 7.931], [1.398, 2.364, 6.479], [1.23, 7.497, 5.905], [6.814, 6.907, 12.688], [8.784, 8.783, 15.402], [1.045, 3.868, 6.055], [6.148, 2.78, 9.851], [9.166, 0.664, 8.851], [3.33, 0.616, 7.41], [4.938, 7.411, 8.949], [7.545, 5.656, 13.417], [4.761, 0.127, 6.871], [6.064, 10.129, 11.791], [7.998, 2.996, 13.71], [5.347, 4.935, 7.53], [4.932, 4.648, 11.089], [4.253, 4.158, 8.44], [6.969, 8.187, 13.653], [7.31, 9.97, 7.087], [7.825, 4.106, 11.344], [8.772, 7.838, 10.827], [4.71, 5.647, 6.215], [7.887, 2.974, 10.161], [0.608, 2.029, 7.86], [0.932, 1.259, 5.35], [1.156, 1.144, 10.25], [3.703, 7.352, 7.893], [4.082, 7.438, 10.336], [5.804, 9.42, 7.155], [9.654, 7.51, 12.08], [8.364, 4.357, 12.88], [8.168, 1.87, 6.705], [10.424, 1.644, 9.279], [9.794, 10.191, 6.582], [-0.324, 7.661, 17.441], [8.344, 10.39, 13.151], [2.175, 8.278, 11.813], [0.265, 6.257, 5.462], [1.03, 7.616, 7.534], [5.348, 8.243, 6.087], [2.071, 10.156, 7.004], [5.714, 8.797, 8.659], [7.937, 3.423, 7.079], [9.706, 2.7, 10.282], [8.584, 0.428, 7.329], [2.808, 1.201, 10.379], [4.718, 3.56, 9.888], [2.522, 7.061, 10.86], [6.418, 3.913, 6.902], [10.377, 4.962, 6.368], [2.784, 7.264, 5.477], [5.176, 6.698, 12.69], [1.432, 6.556, 9.804], [3.423, 2.726, 10.421], [9.973, 4.36, 12.939], [0.256, 6.779, 8.699], [7.61, 10.429, 11.615], [7.276, 7.154, 11.149], [2.973, 2.084, 6.781], [9.443, 7.411, 9.391], [0.846, 8.879, 5.135], [2.762, 5.814, 11.906], [8.918, 4.305, 6.124], [-0.486, 8.947, 16.485], [2.392, 0.274, 24.982], [9.012, 7.271, 23.518], [4.878, 2.022, 23.218], [0.929, 0.829, 15.716], [4.875, 5.521, 23.226], [0.088, 2.451, 16.382], [8.825, 3.746, 21.409], [3.626, 5.232, 19.177], [7.864, 1.491, 11.175], [3.17, 9.138, 19.174], [-0.374, 9.02, 23.226], [3.482, 7.282, 21.413], [-0.376, 5.522, 23.232], [-0.558, 7.495, 19.455], [0.368, 9.258, 20.207], [1.099, 2.022, 24.61], [4.424, 0.28, 19.415], [7.64, 3.77, 24.987], [7.601, 2.027, 23.023], [5.106, 1.984, 15.255], [8.518, 0.308, 21.261], [2.354, 2.029, 23.026], [5.706, 9.584, 20.33], [9.011, 3.772, 23.515], [2.18, 2.196, 20.902], [-0.601, 10.365, 17.334], [7.806, 5.545, 20.901], [7.546, 2.225, 20.848], [4.876, 9.021, 23.223], [8.486, 1.901, 19.111], [5.536, 3.74, 17.646], [2.352, 9.02, 23.03], [2.39, 3.771, 24.985], [7.598, 5.521, 23.03], [1.098, 5.52, 24.615], [2.241, 8.818, 20.831], [5.117, 10.274, 17.633], [7.344, 8.826, 20.957], [1.097, 9.02, 24.614], [-0.846, 0.236, 19.411], [7.64, 0.274, 24.977], [7.639, 7.271, 24.988], [6.346, 9.02, 24.611], [0.655, 1.424, 19.907], [9.014, 0.272, 23.51], [5.199, 3.77, 25.036], [2.349, 5.521, 23.028], [6.348, 2.022, 24.607], [2.389, 7.271, 24.983], [3.764, 0.272, 23.512], [5.201, 0.273, 25.036], [-0.051, 3.77, 25.042], [2.56, 5.482, 20.853], [6.346, 5.52, 24.613], [2.79, 1.018, 16.232], [4.858, 3.572, 19.428], [-0.049, 0.272, 25.036], [-0.051, 7.274, 25.046], [5.198, 7.272, 25.039], [0.798, 9.213, 15.552], [6.512, 4.097, 20.446], [3.18, 0.252, 21.28], [3.761, 3.771, 23.511], [7.6, 9.018, 23.028], [1.254, 3.969, 20.733], [8.958, 7.32, 21.405], [-0.374, 2.023, 23.223], [3.761, 7.269, 23.512], [8.869, 5.804, 19.239], [4.593, 0.171, 15.752], [1.251, 6.861, 20.103], [3.711, 3.726, 21.402], [-0.098, 3.781, 18.558], [4.17, 9.144, 12.346], [3.33, 2.128, 19.213], [7.528, 2.258, 16.388], [3.32, 0.508, 11.699], [6.498, 7.03, 20.58], [3.402, 3.637, 16.076], [6.684, 10.337, 15.221], [0.729, 6.945, 13.767], [9.886, 2.104, 12.617], [8.437, 8.959, 19.276], [0.779, 1.248, 13.837], [4.141, 4.438, 13.674], [5.758, 1.736, 20.077], [5.093, 7.452, 18.431], [5.453, 2.198, 12.731], [4.029, 9.381, 14.41]]}, "run_times": ["melt and quench of 2 cells with the learned potential PET-MAD, 64 runs (161 atoms): 4,298 to 8,013 s each on 4 vCPUs (AMD EPYC).", "r²SCAN relaxation, 128 runs (161 atoms): 317 to 2,439 s each on 16 vCPUs (AMD EPYC, Intel Xeon).", "HSE06 single point, 4 runs (161 atoms): 705 to 939 s each on 16 vCPUs (AMD EPYC, Intel Xeon)."]}